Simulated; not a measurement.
{"formula": "Zr8Sn2C3N3", "space_group": "P-3m1", "property": "electric field gradients and quadrupole couplings", "method": {"name": "r²SCAN", "program": "dft", "known_error": "In our tests on 74 crystals, 83 quadrupole couplings of various elements lay typically 10% from the measured ones, and within 25% four times in five, though small ones can be far off."}, "notes": ["The gradients are for atoms at rest. Vzz is the tensor's principal value of largest size. A coupling is the size of eQVzz/h, for the isotope's tabulated quadrupole moment Q (Stone, IAEA, INDC(NDS)-0833, 2021). A site's number counts its element's sites in the structure's order.", "Spin–orbit coupling is left out, which can move the gradients at and beside Sn. In our tests it moved some heavy elements' by next to nothing, and Bi's in Bi₂Se₃ by over half."], "caution": "Some of these results are doubtful; see the notes after them.", "values": {"sites": {"Zr1": {"Vzz_1e21_V_per_m2": 4.96, "asymmetry": 0.0, "isotope": "91Zr", "quadrupole_coupling_size_MHz": 21.1, "highest_NQR_line_MHz": 6.33}, "Zr2": {"Vzz_1e21_V_per_m2": 1.86, "asymmetry": 0.0, "isotope": "91Zr", "quadrupole_coupling_size_MHz": 7.93, "highest_NQR_line_MHz": 2.38}, "Zr3": {"Vzz_1e21_V_per_m2": 0.39, "asymmetry": 0.0, "isotope": "91Zr", "quadrupole_coupling_size_MHz": 1.65, "highest_NQR_line_MHz": 0.494}, "Zr4": {"Vzz_1e21_V_per_m2": 0.93, "asymmetry": 0.0, "isotope": "91Zr", "quadrupole_coupling_size_MHz": 3.97, "highest_NQR_line_MHz": 1.19}, "Sn": {"Vzz_1e21_V_per_m2": -29.5, "asymmetry": 0.0}, "C1": {"Vzz_1e21_V_per_m2": 0.6, "asymmetry": 0.0}, "C2": {"Vzz_1e21_V_per_m2": 0.46, "asymmetry": 0.0}, "N1": {"Vzz_1e21_V_per_m2": -0.66, "asymmetry": 0.0, "Vzz_axis": "along c", "isotope": "14N", "quadrupole_coupling_size_MHz": 0.329, "highest_NQR_line_MHz": 0.246}, "N2": {"Vzz_1e21_V_per_m2": -0.04, "asymmetry": 0.0, "Vzz_axis": "along c", "isotope": "14N", "quadrupole_coupling_size_MHz": 0.021, "highest_NQR_line_MHz": 0.016}}}, "structure": {"cell": {"a": 3.316, "c": 25.344}, "sites": [["Zr", "2c", 0, 0, 0.1565], ["Zr", "2c", 0, 0, 0.3476], ["Zr", "2d", "1/3", "2/3", 0.0522], ["Zr", "2d", "1/3", "2/3", 0.4468], ["Sn", "2d", "1/3", "2/3", 0.2523], ["C", "1a", 0, 0, 0], ["C", "2d", "1/3", "2/3", 0.8904], ["N", "1b", 0, 0, 0.5], ["N", "2d", "1/3", "2/3", 0.6019]], "relaxed_in": "r²SCAN", "starting_structure": "a calculated one from the Open Quantum Materials Database"}, "ground_state": {"method": "r²SCAN", "program": "dft", "energy_above_hull_meV_per_atom": 44, "magnetic_order": "none"}, "notes_on_the_results": {"notes": ["At N1, a coarser mesh of k-points changes the gradient by 7%.", "By Löwdin's projections, N1's p orbital along the axis of Vzz holds 1.45 electrons, and the two across it 1.42 each on average; N2's p orbital along the axis of Vzz holds 1.41 electrons, and the two across it 1.40 each on average. These counts move charge from anions to cations, so they compare only between sites with like neighbours, and to about 0.03 electron. In our tests an imbalance of under 0.2 electron followed the gradient poorly.", "At Zr1, Zr2, Zr3, Zr4, Sn, C1 and C2, a coarser mesh of k-points may change the gradient by up to a quarter, or by 0.04 × 10²¹ V/m² where it is small."]}, "run_times": {"this_property": ["r²SCAN single point with electric field gradients, 2 runs (16 atoms): 8 s (900 k-points) and 8 s (450 k-points) on 16 vCPUs (AMD EPYC).", "r²SCAN single point (16 atoms, 450 k-points): 13 s on 16 vCPUs (AMD EPYC).", "Together these used 7.7 vCPU-minutes."]}}